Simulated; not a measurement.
{"formula": "Y3Mg2Ag", "space_group": "P4/mmm", "property": "magnetic moments under pressure", "method": {"name": "r²SCAN, from cells of slightly less and more volume with the shape and atoms relaxed, at 0 K", "program": "dft", "known_error": "In our tests of r²SCAN on three strongly magnetic metals, the net moment's fall with pressure was within 12% of the measured one in two of them, but three times too small in YFe₂, and in 29 crystals whose d ln m/d ln V was 1 or more, another meta-GGA found no magnetic order in half, and typically differed by a factor of two in the rest."}, "caution": "The crystal's structure or ground state is in some doubt; see the notes after the results.", "values": {"log_moment_slope_with_log_volume": 3.27, "hydrostatic_bulk_modulus_GPa": 50.1}, "structure": {"cell": {"a": 3.723, "c": 11.396}, "sites": [["Y", "1a", 0, 0, 0], ["Y", "2g", 0, 0, 0.3464], ["Mg", "2h", 0.5, 0.5, 0.1694], ["Ag", "1d", 0.5, 0.5, 0.5]], "relaxed_in": "r²SCAN", "starting_structure": "a calculated one from the Alexandria database"}, "ground_state": {"method": "r²SCAN", "program": "dft", "energy_above_hull_meV_per_atom": 6, "magnetic_order": "ferromagnetic", "kind_of_order_is_decided_in_this_method": false}, "notes_on_the_results": {"notes": ["With 2% less and more volume (steps of 0.02 in ln V), and the shape and atoms relaxed, in the same magnetic order, the pressure changes by +1.04 and −0.97 GPa, which is a bulk modulus of 50.1 GPa. Each 1% of volume changes a by 0.28% and c by 0.44%.", "The integral of the spin density's size, which is 0.06 μB per atom, changes by −7.35% when squeezed and by +5.72% when stretched, so d ln m/d ln V is 3.27. The net moment changes by −0.015 and +0.010 μB per formula unit.", "The remaining notes are on the crystal's structure and ground state.", "The magnetic order is undecided, since a rougher run with opposed spins, which are slight within the atomic spheres, ended near or below parallel spins and wasn't followed up. DFT often gives a metal weak moments that the real one lacks, so this one's may not be real."]}, "run_times": {"this_property": ["r²SCAN relaxation in a fixed cell, 5 runs (6 atoms, 588 k-points, spin-polarised): from 14 s (1 step) to 26 s (4 steps) on 16 vCPUs (AMD EPYC), summing to 90 s."]}}